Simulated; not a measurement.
{"formula": "GaAl2C", "space_group": "P6_3/mmc", "property": "relaxed structure and formation energy", "method": {"name": "r²SCAN", "program": "dft", "known_error": "On alloys and other crystals with few anions or none in our tests, it missed measured formation enthalpies by 0.05 eV per atom and volumes by 1.5% on average. Its competing phases and elements may have used any of our builds. Put on one zero, their energies agreed within 0.13 meV per atom in nine of ten, but about one magnetic run in fifty ended in another state."}, "notes": ["A learned potential took the relaxation's first steps, and DFT finished it. No distortion of lower symmetry was looked for, except any that an order of spins or orbitals brings, so the crystal may be unstable against one.", "The hull is built from a list of measured and predicted phases of these elements, in the same method. Most of those were relaxed by a learned potential and then loosely by DFT, which in a few left the potential's cell as it was.", "The states at the Fermi level are averaged over about 0.1 eV.", "Our list of phases has no other structure of this formula, so none was compared."], "structure": {"cell": {"a": 3.053, "c": 13.224}, "sites": [["Ga", "2c", "1/3", "2/3", 0.25], ["Al", "4f", "1/3", "2/3", 0.5784], ["C", "2a", 0, 0, 0]], "relaxed_in": "r²SCAN", "before_relaxation": {"source": "a calculated one from the Alexandria database", "space_group": "P6_3/mmc", "cell": {"a": 3.08, "c": 13.344}, "sites": [["Ga", "2c", "1/3", "2/3", 0.25], ["Al", "4f", "1/3", "2/3", 0.5781], ["C", "2a", 0, 0, 0]]}}, "values": {"formation_energy_eV_per_atom": -0.048, "energy_above_hull_meV_per_atom": 80, "cohesive_energy_eV_per_atom": 4.46, "band_gap_eV": 0.0, "states_at_fermi_level_per_eV_per_atom": 0.15, "unenhanced_sommerfeld_coefficient_mJ_per_K2_per_mol_of_atoms": 0.35, "density_g_per_cm3": 4.22, "volume_Å3_per_atom": 13.34, "magnetic_order": "none", "dimensions_of_bonding": 3, "is_polar": false, "nearest_neighbours_Å": {"Al–C": 2.04, "Ga–Al": 2.87}, "neighbours": {"Ga": "6 Al at 2.87 Å and 6 Ga at 3.05 Å [anticuboctahedron]", "Al": "3 C at 2.04 Å, 3 Al at 2.72 Å and 3 Ga at 2.87 Å", "C": "6 Al at 2.04 Å [CAl₆ octahedron, angles 83 to 97°]"}, "lowest_mixture_of_other_formulas": [{"formula": "Al4C3", "space_group": "R-3m", "share_of_atoms": 0.583, "formation_energy_eV_per_atom": -0.22, "structure_is_from": "the Materials Project"}, {"formula": "Ga", "share_of_atoms": 0.25}, {"formula": "Al", "share_of_atoms": 0.167}], "energy_above_that_mixture_meV_per_atom": 80}, "notes_on_the_results": {"notes": ["Through its 3 C, Al shares edges with 3 Al, and corners with 9 Al (Al–C–Al 97 to 180°). That count leaves out Ga.", "The formation energy is relative to α-Ga, fcc Al and graphite.", "No moments survive from a start with parallel spins."]}, "run_times": {"relaxation_and_ground_state": ["The learned potential PET-MAD, first guess at the structure, which DFT may not use (8 atoms): 18 s on 4 vCPUs (AMD EPYC).", "r²SCAN single point, 4 runs (8 atoms): from 5 s (128 k-points, spin-polarised) to 8 s (1,024 k-points) on 4 vCPUs (AMD EPYC), summing to 24 s.", "r²SCAN relaxation (8 atoms, 432 k-points, 6 steps): 9 s on 4 vCPUs (AMD EPYC).", "r²SCAN relaxation (8 atoms, 1,024 k-points, 5 steps): 6 s on 16 vCPUs (AMD EPYC).", "r²SCAN single point with band energies (8 atoms, 507 k-points, bands at 164 k-points): 13 s on 4 vCPUs (AMD EPYC).", "Together these used 5.9 vCPU-minutes."]}}